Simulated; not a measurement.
{"formula": "ThO2", "space_group": "Fm-3m", "property": "the elastic constants, and the bulk, shear and Young's moduli", "method": {"name": "small strains, starting from the crystal as relaxed in r²SCAN+D4", "program": "our DFT code", "run_in": "r²SCAN+D4", "as_run": ["Our DFT code strained the relaxed crystal, in r²SCAN+D4."], "in_general": "The cell is strained slightly along each independent direction, its atoms are relaxed, and the elastic constants are read from the stresses, in the ground state's own method and magnetic order. The moduli are Hill's means for a dense polycrystal at 0 K. They say how a perfect crystal gives at first, and nothing of when it yields or breaks. Our DFT code, VASP or ABINIT gives the forces and stresses, and our own scripts fit the constants to them. Outside our DFT code they also relax the atoms, and they correct VASP's stress for its cutoff."}, "notes": ["Our DFT code strained the relaxed crystal, in r²SCAN+D4."], "structure": {"cell": {"a": 5.591}, "sites": [["Th", "4a", 0, 0, 0], ["O", "8c", 0.25, 0.25, 0.25]], "relaxed_in": "r²SCAN+D4", "starting_structure": "a measured one from the Crystallography Open Database"}, "values": {"bulk_modulus_in_GPa": 203, "shear_modulus_in_GPa": 95, "Young's_modulus_in_GPa": 247}, "notes_on_the_results": {"notes": ["Elastic constants in GPa (atoms relaxed under strains of about 1%): C₁₁ = 375, C₁₂ = 117, C₄₄ = 77.7.", "A polycrystal, by Hill's mean: bulk modulus 203 GPa, shear modulus 95.4 GPa, Young's modulus 247 GPa, Poisson's ratio 0.30.", "A scan of these strained cells with the program dftd4 found no sharp step in D4."]}, "run_times": {"this_calculation": ["Our DFT code, r²SCAN+D4 relaxation in a fixed cell for the elastic constants, 3 runs (3 atoms, 432 k-points): from 3 s (1 step) to 6 s (3 steps) on 4 vCPUs (AMD EPYC), summing to 14 s.", "dftd4, D4 dispersion coefficients under strain (3 atoms): 1 s on 4 vCPUs (Intel Xeon).", "Together these used 60 vCPU-seconds."]}}